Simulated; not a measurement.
{"formula": "Na2TlHgF8", "space_group": "P-1", "property": "orbital make-up of the electronic states", "method": {"name": "r²SCAN, with Löwdin's projections of the states", "program": "our DFT code", "known_error": "In our tests on 61 crystals, our DFT code and VASP agreed within 0.05 eV on a centre and 1 point on a share nine times in ten, but another choice of orbitals often changes a share by 10 to 60% of itself, and typically moves a centre by 0.1 eV, or by 0.3 for an early metal's d and 0.7 for a metal's p."}, "notes": ["Our DFT code projects the states on free atoms' orbitals, made orthogonal by Löwdin's method, and our own script averages over energy, so counts and shares are approximate.", "A shell's centre is the mean energy of the middle 80% of its filled states, over all its element's atoms, and its marks are the means around their 10% and 90% points. Its count includes its share of the bonds, so a formally empty shell has one too.", "What a shell has below the lowest energy that is counted, as in the 2s bands of N, O and F, is left out, so its count can be short.", "Energies are from the valence-band top, and states are counted down to −12 eV, or −17 for Tl 6s and Hg 5d. A shell may have gaps between its marks, so its centre is a mean and needn't be a level. Weight in a distant band can pull a mark far out, and the centre too.", "The shares of the highest filled and the lowest empty state are means over any states that are degenerate with them. Those within 0.3 eV can differ, since a flatter band nearby can outweigh that state.", "The rest of the states lies in shells that aren't named, such as most elements' outer s, or in no orbital, as between the atoms. Most metals' empty p shells aren't projected on, so their neighbours' counts and shares take in part of that weight.", "These states are calculated without spin–orbit coupling, which would split Hg 5d and Tl 6p.", "The remaining notes are on the crystal's structure and ground state.", "r²SCAN can choose the wrong magnetic order, or give one to a crystal that really has none."], "caution": "The crystal's structure or ground state is in some doubt; see the notes after the results.", "values": {"filled_shells": {"Tl 6s": {"electrons_per_atom": 0.7, "centre_eV": -4.74, "lower_mark_eV": -5.4, "upper_mark_eV": -4.0}, "Tl 6p": {"electrons_per_atom": 0.5, "centre_eV": -2.73, "lower_mark_eV": -3.6, "upper_mark_eV": -1.9}, "Hg 5d": {"electrons_per_atom": 9.5, "centre_eV": -4.82, "lower_mark_eV": -6.1, "upper_mark_eV": -1.6}, "F 2p": {"electrons_per_atom": 5.6, "centre_eV": -1.93, "lower_mark_eV": -4.3, "upper_mark_eV": -0.8}}, "shares_within_0.3_eV_of_the_valence_band_top_percent": {"F 2p": 70, "Hg 5d": 29, "the rest": 1}, "shares_within_0.3_eV_of_the_conduction_band_bottom_percent": {"F 2p": 65, "Hg 5d": 32, "the rest": 2}, "shares_of_the_highest_filled_state_percent": {"F 2p": 69, "Hg 5d": 30, "the rest": 1}, "shares_of_the_lowest_empty_state_percent": {"F 2p": 65, "Hg 5d": 33, "the rest": 2}}, "structure": {"cell": {"a": 3.817, "b": 5.436, "c": 7.824, "alpha": 84.88, "beta": 89.66, "gamma": 86.32}, "sites": [["Na", "2i", 0.4992, 0.4996, 0.7545], ["Tl", "1a", 0, 0, 0], ["Hg", "1b", 0, 0, 0.5], ["F", "2i", 0.0257, 0.2553, 0.7794], ["F", "2i", 0.0375, 0.2211, 0.2694], ["F", "2i", 0.4398, 0.7584, 0.4806], ["F", "2i", 0.4872, 0.7664, 0.9729]], "relaxed_in": "r²SCAN", "starting_structure": "a calculated one from the Alexandria database"}, "ground_state": {"method": "r²SCAN", "program": "our DFT code", "energy_above_hull_meV_per_atom": 21, "magnetic_order": "antiferromagnetic", "kind_of_order_is_decided_in_this_method": false}, "notes_on_the_results": {"notes": ["The remaining notes are on the crystal's structure and ground state.", "The magnetic order is undecided, since the lowest states are too close to rank with confidence.", "The gap depends on the order: in r²SCAN and on the same k-points, another state, with a net moment of 1.0 μB per formula unit, has a gap that is 0.12 eV narrower.", "At its size, the gap in r²SCAN is typically 20 to 40% too narrow, by our tests, and can be under half the real one."]}, "run_times": {"this_property": ["Our DFT code, r²SCAN single point with density of states (24 atoms, 128 k-points, 630-point k-mesh for the density of states, spin-polarised): 3.6 min on 16 vCPUs (Intel Xeon)."]}}